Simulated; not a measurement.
{"formula": "CsUO3Cl", "space_group": "P2_1/m", "property": "refractive index and optical absorption", "method": {"name": "r²SCAN by independent particles, moved to HSE06's gap, without excitons, local fields, phonons or spin–orbit coupling", "program": "dft", "known_error": "In our tests on 54 crystals with direct gaps over 1.2 eV, it missed the refractive index measured below the gap by 3% on average, while Abbe numbers were about a quarter too high, and absorption near the edge was often only half the measured."}, "notes": ["The onsets share the error of HSE06's gap.", "Coordinates of k are in the reciprocal axes of the conventional cell.", "The remaining notes are on the crystal's structure and ground state.", "Where empty 5f levels set the gap, that in r²SCAN can be far narrower than a hybrid functional's, and we haven't tested it against measurement.", "With spin–orbit coupling a gap in r²SCAN is usually too narrow, so it needn't be nearer the real one than the gap without."], "caution": "Some of these results are doubtful; see the notes after them.", "structure": {"cell": {"a": 7.835, "b": 4.138, "c": 8.89, "beta": 105.58}, "sites": [["Cs", "2e", 0.148, 0.25, 0.2527], ["U", "2e", 0.3815, 0.25, 0.8309], ["O", "2e", 0.175, 0.25, 0.8894], ["O", "2e", 0.5529, 0.25, 0.0815], ["O", "2e", 0.5742, 0.25, 0.7548], ["Cl", "2e", 0.7796, 0.25, 0.4082]], "relaxed_in": "r²SCAN", "starting_structure": "a measured one from the Crystallography Open Database"}, "values": {"refractive_index_at_long_wavelengths": 1.81, "electronic_permittivity": 3.27, "refractive_index_at_589_nm": 1.85, "refractive_index_at_589_nm_by_polarisation": {"at 29° from c": 1.81, "at 13° from a": 1.84, "along b": 1.9}, "birefringence_at_long_wavelengths": 0.081, "birefringence_at_589_nm": 0.098, "abbe_number": 24, "onset_of_direct_absorption_at_1_per_μm_eV": 3.87, "onset_above_band_gap_eV": 0.08, "onset_of_direct_absorption_at_10_per_μm_eV": 4.25, "direct_absorption_at_589_nm_per_μm": 0, "efficiency_of_an_ideal_solar_cell_0.5_μm_thick_by_direct_absorption_percent": 0.1}, "ground_state": {"method": "r²SCAN", "program": "dft", "energy_above_hull_meV_per_atom": 0, "magnetic_order": "none"}, "notes_on_the_results": {"notes": ["Every transition is moved up by 1.70 eV, which makes the least direct gap 3.80 eV, as in HSE06. That is also its band gap.", "The transition across r²SCAN's least direct gap, at the zone-boundary point k = (0, 0, 0.5), is forbidden or nearly so: its Kane energy 2|p|²/m is under 0.01 eV. No transition at that point up to 3.0 eV higher has a mean Kane energy of 1 eV.", "Some polarisation reaches 1 per μm at 3.86 eV, and at 5.53 eV all of them do, a spread of 1.68 eV. The first polarisation lies along b and the last at 20° from a, 90° apart.", "Up to 11 eV, the mean ε₂, smoothed, has 6 peaks, of which the lowest in energy and the most prominent are 2.6 at 4.5 eV, 1.4 at 7.6 eV, 3.0 at 8.7 eV and 2.1 at 9.6 eV.", "With an empty 5f shell, the real absorption can begin far under HSE06's gap. UO₃'s begins about 1 eV under it (Wei et al., Chem. Sci. 16, 6744, 2025), and uranyl salts absorb from 2.5 eV (Skrodzki et al., Sci. Rep. 8, 11629, 2018), though our HSE06 gives UO₂F₂ a gap of 5.0 eV. If p, d or f levels of uranium form a band edge, spin–orbit coupling mixes them, which can brighten a weak or forbidden transition, though not one that parity forbids, and can shrink the spread between polarisations. r²SCAN misplaces the f levels of uranium, so the transitions from or to them are unreliable.", "Spin–orbit coupling, which is left out, narrows the least direct gap by 0.56 eV, and may move the onsets by as much.", "A uranyl group also absorbs light from about 2.5 eV (Skrodzki et al., 2018, Sci. Rep. 8, 11629), by an excitation within the group, which a band gap leaves out."]}, "run_times": {"this_property": ["HSE06 single point with band energies (12 atoms, 48 k-points, bands at 4 k-points): 1.8 min on 16 vCPUs (AMD EPYC).", "r²SCAN single point with independent-particle optics, 2 runs (12 atoms, 60 k-points): 20 s (1 k-point for the optics, 45 empty bands) and 5.9 min (76 empty bands) on 4 vCPUs (AMD EPYC).", "Together these used 53 vCPU-minutes."]}}